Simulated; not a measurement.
{"series": "Capture at the levels of Ga_As–Zn_Ga in zinc-blende GaAs", "what_changes": "the charge", "about": "These values are gathered from the members' own records, and the series may have further members that aren't given here. A pair of members is compared in the methods that have both. The methods disagree on it if two put it in opposite orders, each by more than any stated margin, and it's otherwise too close to tell if one is within that margin. Signs are counted likewise. A percentage is null where the mean size is within the margin. Agreement between methods doesn't show that they're right.", "quantities": [{"quantity": "the level above the valence band, in eV", "methods_and_checks": ["DFT, in supercells of 120 to 224 sites, with the screened hybrid HSE06, r²SCAN with 1/ε∞ of exact exchange (DD-r²SCAN), the middle-range hybrid HISS and plain r²SCAN. Each has its own band edges and its own curves, along the line between the two charges' minima. A small v is a vacancy. HSE06's levels passed their lab check, missing 55 measured ones, mostly in Si, Ge and GaN, by 0.13 eV on average (10% of the gap), while HISS's and r²SCAN's failed it. HSE06's differences within a host missed by 0.14 eV, nearly their own mean size, its only three in oxides were about 0.4 eV too shallow, and no gate oxide or silicon nitride was checked."], "members": [{"member": "(+1/0)", "note": "Its own record has further notes. It's outside the gap in DD-r²SCAN and r²SCAN.", "HSE06": 0.01, "DD-r²SCAN": 0.0}, {"member": "(0/-1)", "HSE06": 0.35, "DD-r²SCAN": 0.35}, {"member": "(-1/-2)", "note": "Its own record has further notes. It's outside the gap in r²SCAN.", "HSE06": 1.29, "DD-r²SCAN": 1.21, "HISS": 1.51, "r²SCAN": 0.98}]}, {"quantity": "the mean of the two charges' relaxation energies, in eV", "methods_and_checks": ["DFT, in supercells of 120 to 224 sites, with the screened hybrid HSE06, r²SCAN with 1/ε∞ of exact exchange (DD-r²SCAN), the middle-range hybrid HISS and plain r²SCAN. Each has its own band edges and its own curves, along the line between the two charges' minima. A small v is a vacancy. These missed their lab check: 20 in HSE06, mostly in GaN, were too large by 0.17 eV on average (53% of their mean), as an offset and not a factor, though changes within a host were good to 28%."], "members": [{"member": "(+1/0)", "note": "Its own record has further notes. HSE06's, DD-r²SCAN's and r²SCAN's rest on an extended curve."}, {"member": "(0/-1)", "note": "DD-r²SCAN's rests on an extended curve."}, {"member": "(-1/-2)", "note": "Its own record has further notes."}]}, {"quantity": "the classical barrier to capturing an electron, in eV, where the level is in the gap and the curves give one under 2.5", "methods_and_checks": ["DFT, in supercells of 120 to 224 sites, with the screened hybrid HSE06, r²SCAN with 1/ε∞ of exact exchange (DD-r²SCAN), the middle-range hybrid HISS and plain r²SCAN. Each has its own band edges and its own curves, along the line between the two charges' minima. A small v is a vacancy. These missed their lab check: half of 16 in HSE06 were 0.12 to 2.3 eV where the measured activation energy is under 0.09, so a high one doesn't show that the real capture is slow."], "members": [{"member": "(+1/0)", "note": "Its own record has further notes. HSE06's and HISS's rest on an extended curve."}, {"member": "(0/-1)"}, {"member": "(-1/-2)", "note": "Its own record has further notes.", "HSE06": 0.08, "DD-r²SCAN": 0.05, "HISS": 0.05}]}, {"quantity": "the classical barrier to capturing a hole, in eV, where the level is in the gap and the curves give one under 2.5", "methods_and_checks": ["DFT, in supercells of 120 to 224 sites, with the screened hybrid HSE06, r²SCAN with 1/ε∞ of exact exchange (DD-r²SCAN), the middle-range hybrid HISS and plain r²SCAN. Each has its own band edges and its own curves, along the line between the two charges' minima. A small v is a vacancy. These missed their lab check: half of 16 in HSE06 were 0.12 to 2.3 eV where the measured activation energy is under 0.09, so a high one doesn't show that the real capture is slow."], "members": [{"member": "(+1/0)", "note": "Its own record has further notes.", "HSE06": 0.05, "HISS": 0.02}, {"member": "(0/-1)", "note": "HSE06's, DD-r²SCAN's, HISS's and r²SCAN's rest on an extended curve.", "r²SCAN": 0.08}, {"member": "(-1/-2)", "note": "Its own record has further notes. HSE06's is not found, as too few points count."}]}]}